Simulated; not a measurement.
{"stack_from_the_bottom_up": "C54 TiSi2(001) | one sheet of h-BN | C54 TiSi2(001)", "subject": "The electrical resistance and the adhesion of a thin crystalline layer between two conductors, as at the floor of a via in a chip's wiring.", "series": ["Conductors on both sides of one sheet of h-BN (what changes is the conductor, and with it the match of the lattices)", "Liners between two crystals of C54 TiSi2(001) (what changes is the liner, which is one sheet, a film of about 1 nm, or a few such films)"], "method": {"structure": "Plane-wave PAW r²SCAN+rVV10 in our DFT code, at 0 K, with a smooth cutoff centred on 510 eV and no spin–orbit coupling. The slab has 38 atoms and 21 Å², with vacuum beyond it and a dipole correction. Its crystals share one plane lattice, at which each bulk was relaxed along the normal. Each lead's outer planes keep that bulk's spacing, and the upper ones move as one block. The rest was relaxed with 36 k-points in the plane and 0.2 eV of Gaussian smearing, without spin.", "search": "The learned potentials PET-MAD-XS and PET-MAD proposed forms, in 450 relaxations and short anneals. Those varied each crystal's translation and twin, and the number of each lead's atoms at its face (by whole formula units), which come from or go to its bulk. 2 of 2 independent searches ended within 0.01 J/m² of PET-MAD's lowest. r²SCAN+rVV10 relaxed 4 forms, and the lowest that kept both leads' crystals whole is given. The faces, their terminations and orientation, and the repeat were chosen, and not searched. The interfaces were kept sharp, so mixing and reaction weren't tried.", "resistance": "Landauer transmission at zero bias between two semi-infinite perfect crystals, from plane-wave PAW DFT in our DFT code, in r²SCAN, PBEsol and LAK (the meta-GGA of Lebeda, Aschebrock and Kümmel), all on one structure. The junction's potential comes from a slab of 71 atoms, with about 15 Å or more of each crystal, k-points that span 38 Å or more, a Gaussian smearing of 0.1 eV and no search for lower electronic states. Each crystal's potential comes from a bulk run of its own. The plane waves fade out smoothly around 510 eV in r²SCAN, 480 eV in PBEsol and 570 eV in LAK. The conductance per area, G, is averaged over the electrons' energies at 300 K, with the atoms at rest, and is summed over 244 inequivalent k-points in r²SCAN, on a fixed mesh of 22×22. With G₁ and G₂ the perfect crystals' ballistic conductances, the specific resistance is 1/G − (1/G₁ + 1/G₂)/2, a formula that takes the arriving electrons' directions to be randomised. 1 fΩ m² is 10⁻¹⁵ Ω m².", "adhesion": "The work of adhesion parts two materials. A bare lead is left with a perfect, pure face, for which any atoms come from or go to its bulk, and a film stays on its other side. The stack has the same layers from both ends, so only its upper side was parted. Each half keeps the stack's plane lattice, and was shaken and relaxed by r²SCAN+rVV10, with no search for reconstructions. The energies are single points with 80 k-points and 0.15 eV of smearing, extrapolated to none, each with a search for lower electronic states, which tries other magnetic orders in r²SCAN+rVV10 only. rev-vdW-DF2 and vdW-DF-cx use r²SCAN+rVV10's structures, scaled evenly to their own mean volume of the two leads."}, "checks_and_errors": {"resistance": "This method missed its lab check. On sharp joins of 27 pairs of elemental metals, the main method differed from the resistances measured in cold, mostly sputtered multilayers by a factor of 1.8 on average, with 16 too high, and several off by over threefold. A magnet counted by a quarter of the sum of its two spins' resistances. Without the 4 pairs that mix most in those samples the mean factor was 1.6. Where two pairs' measurements differ by over 75%, it ordered them rightly 83% of the time. Through a layer of h-BN it was many orders of magnitude under the one measurement, whose transferred sheet may not have been in clean contact. We found no usable measurement for a conducting liner, a residue or a compound's join. As a second code, SIESTA with TBtrans repeated 88 of our smaller junctions in PBEsol, on the same structures and by the same formula. Of those, 53 had a liner or residue, and 81 were drawn at random. It gave no result on 2 more. It hadn't finished 2 more. Our DFT code's whole resistance differed from SIESTA's by a median 1.9%, and by at most 17%.", "adhesion": "Works of adhesion missed our lab check, on 12 similar pairs, nearly all with Cu. Clean cells at 0 K differed from the measurements, most of which were made hot, by 99% of their size on average (10 too high).", "our_tests_of_these_stacks": "In 12 stacks, longer leads with refined k-points moved the resistance by under 4%, but by 9% through graphene. In eight, denser k-points moved the work by under 1%. Relaxing 4 Å more of each lead moved the work by up to 3%, and the resistance by up to 4% in six joins and by 5, 9 and 21% through three crystalline films. In 11 such stacks drawn at random, a search of twice the effort from another seed found a form over 0.01 J/m² lower once, by 0.08 J/m². The match matters more: Mo(001) | TiN(001) | Mo(001) had about three times the resistance and twice the adhesion with Mo[100] along TiN[110], atom for atom, as with their cube axes aligned, at 8:9 cells. ", "limits": "The film has no vacancies or grain boundaries, and its atoms are at rest, so it lacks a real film's own resistivity, and its resistance needn't rise with its thickness. A real liner is often amorphous, off its formula or oxidised. A small repeat has no widely spaced misfit dislocations, and fixes the crystals' orientation and strain."}, "layers_in_r²SCAN+rVV10": {"lower TiSi2": {"crystal": "C54", "axes_of_its_indices_A": [4.8, 8.2, 8.5], "surface_cells": 1, "principal_strains_in_the_plane_percent": [2.8, 2.4], "strain_along_the_normal_percent": -0.6}, "h-BN": {"crystal": "h-BN", "surface_cells": 4, "principal_strains_in_the_plane_percent": [-2.3, -2.6], "height_from_its_lowest_atom_to_its_highest_A": 0.59, "mean_and_largest_distance_of_an_atom_from_its_crystal's_site_A": [0.1, 0.3], "least_angle_between_its_closest_rows_(zigzag_in_the_sheet)_and_those_of_the_crystal_below_deg": 29}, "upper TiSi2": {"crystal": "C54", "axes_of_its_indices_A": [4.8, 8.2, 8.5], "surface_cells": 1, "principal_strains_in_the_plane_percent": [2.8, 2.4], "strain_along_the_normal_percent": -0.6, "least_angle_between_its_closest_rows_(zigzag_in_the_sheet)_and_those_of_the_crystal_below_deg": 29}, "atoms_added_to_the_lower_and_the_upper_lead's_perfect_face": [0, 0]}, "resistance": {"by_method": {"r²SCAN": {"specific_resistance_fOhm_m2": 7.71, "conductance_per_fOhm_m2": 0.1032, "perfect_crystal's_ballistic_conductance_per_fOhm_m2": 0.506, "percent_of_channels_reflected": 79.6, "change_in_the_resistance_on_every_other_k_point_percent": -0.9}, "PBEsol": {"specific_resistance_fOhm_m2": 6.72, "conductance_per_fOhm_m2": 0.1152, "perfect_crystal's_ballistic_conductance_per_fOhm_m2": 0.51, "percent_of_channels_reflected": 77.4, "change_in_the_resistance_on_every_other_k_point_percent": -2.2}, "LAK": {"specific_resistance_fOhm_m2": 8.53, "conductance_per_fOhm_m2": 0.0953, "perfect_crystal's_ballistic_conductance_per_fOhm_m2": 0.51, "percent_of_channels_reflected": 81.3, "change_in_the_resistance_on_every_other_k_point_percent": -1.7}}, "range_across_methods_as_percent_of_their_mean": 23.7, "what_it_adds_to_a_via_of_10_by_10_nm_in_r²SCAN_ohm": 77.1}, "adhesion": {"h-BN | upper TiSi2": {"work_of_adhesion_J_m2": {"r²SCAN+rVV10": 0.54, "rev-vdW-DF2": 0.56, "vdW-DF-cx": 0.7}, "work_functions_of_the_parted_faces_in_r²SCAN+rVV10_eV": {"lower half": 3.18, "upper half": 3.75}}}, "with_copper_for_comparison": {"Cu(111) | one sheet of h-BN | Cu(111)": {"specific_resistance_fOhm_m2": {"r²SCAN": 11.7, "PBEsol": 9.24, "LAK": 14.3}, "work_of_adhesion_J_m2": {"r²SCAN+rVV10": 0.59, "rev-vdW-DF2": 0.46, "vdW-DF-cx": 0.57}}}, "bonds_and_charges_in_r²SCAN+rVV10": {"lower TiSi2 | h-BN": {"spacing_of_the_two_first_layers_A": 2.98, "their_ranges_of_heights_A": [0.09, 0.59], "pairs_of_the_two_materials": {"Si-B": {"shortest_A": 3.06}, "Si-N": {"shortest_A": 3.33}, "Ti-B": {"shortest_A": 3.22}, "Ti-N": {"shortest_A": 2.63}}, "atoms_at_the_interface": {"lower TiSi2": {"Si": {"atoms": 2, "mean_bader_charge_e": -0.6}, "Ti": {"atoms": 1, "mean_bader_charge_e": 1.29}}, "h-BN": {"B": {"atoms": 4, "mean_bader_charge_e": 2.31}, "N": {"atoms": 4, "mean_bader_charge_e": -2.37}}}}, "h-BN | upper TiSi2": {"spacing_of_the_two_first_layers_A": 2.98, "their_ranges_of_heights_A": [0.59, 0.09], "pairs_of_the_two_materials": {"B-Si": {"shortest_A": 3.06}, "B-Ti": {"shortest_A": 3.22}, "N-Si": {"shortest_A": 3.33}, "N-Ti": {"shortest_A": 2.63}}, "atoms_at_the_interface": {"h-BN": {"B": {"atoms": 4, "mean_bader_charge_e": 2.31}, "N": {"atoms": 4, "mean_bader_charge_e": -2.37}}, "upper TiSi2": {"Ti": {"atoms": 1, "mean_bader_charge_e": 1.29}, "Si": {"atoms": 2, "mean_bader_charge_e": -0.6}}}}, "the leads' deeper relaxed planes": {"lower TiSi2": {"Si": {"atoms": 4, "mean_bader_charge_e": -0.62}, "Ti": {"atoms": 2, "mean_bader_charge_e": 1.26}}, "upper TiSi2": {"Ti": {"atoms": 2, "mean_bader_charge_e": 1.26}, "Si": {"atoms": 4, "mean_bader_charge_e": -0.62}}}, "net_bader_charge_e_per_nm2": {"lower TiSi2": 0.6, "h-BN": -1.2, "upper TiSi2": 0.6}}, "structure": {"about": "The relaxed slab. Its first 6 atoms and its next 6 are perfect crystal, which the lower and the upper lead continue.", "cell_A": [[4.8744, 0.0, 0.0], [2.4257, 4.2279, 0.0], [0.0, 0.0, 38.0]], "atoms_A": [["Si", 2.459, 1.424, 8.615], ["Si", 4.841, 2.804, 8.615], ["Ti", 0.0, 0.0, 8.615], ["Si", 3.628, 0.69, 6.5], ["Si", 3.672, 3.538, 6.5], ["Ti", 1.213, 2.114, 6.5], ["Ti", 3.65, 2.114, 27.205], ["Si", 6.109, 3.538, 27.205], ["Si", 1.191, 0.69, 27.205], ["Ti", 2.437, 0.0, 29.32], ["Si", 2.404, 2.804, 29.32], ["Si", 4.896, 1.424, 29.32], ["Si", 3.659, 3.724, 14.911], ["Si", 3.657, 0.499, 14.9], ["Ti", 1.215, 2.112, 14.987], ["Si", 6.081, 3.499, 12.832], ["Si", 1.221, 0.726, 12.837], ["Ti", 3.651, 2.115, 12.905], ["Si", 2.41, 2.804, 10.747], ["Si", 4.892, 1.422, 10.747], ["Ti", 2.437, 0.0, 10.732], ["B", 3.629, 3.482, 17.957], ["B", 6.068, 3.486, 17.905], ["B", 2.418, 1.372, 17.914], ["B", 4.854, 1.368, 17.862], ["N", 4.85, 4.19, 18.207], ["N", 2.412, 4.189, 17.969], ["N", 3.637, 2.075, 17.851], ["N", 1.2, 2.076, 17.613], ["Ti", 2.44, -0.003, 20.832], ["Si", 2.433, 2.613, 20.919], ["Si", 4.883, 1.609, 20.908], ["Ti", 0.001, 0.001, 22.914], ["Si", 2.431, 1.385, 22.987], ["Si", 4.871, 2.84, 22.983], ["Ti", 1.213, 2.114, 25.087], ["Si", 3.634, 0.69, 25.073], ["Si", 3.668, 3.536, 25.072]]}, "run_times": ["r²SCAN+rVV10 relaxation of a bulk crystal, in our DFT code (6 atoms): 14 s on 16 vCPUs (AMD EPYC 9R45).", "r²SCAN+rVV10 relaxation of a bulk crystal, in our DFT code (4 atoms): 12 s on 8 vCPUs (AMD EPYC).", "r²SCAN+rVV10 relaxation of the bulk crystals on their common plane lattice, in our DFT code (6 atoms): 82 s on 16 vCPUs (Intel Xeon).", "search for the stack's forms with the learned potentials PET-MAD-XS and PET-MAD, 2 runs (38 atoms): 341 to 353 s each on 16 vCPUs (AMD EPYC).", "r²SCAN+rVV10 relaxation of the stack, in our DFT code, 4 runs (38 atoms): 172 to 356 s each on 16 vCPUs (AMD EPYC, AMD EPYC 9755, Intel Xeon).", "r²SCAN+rVV10 single point, in our DFT code, 3 runs (15 to 38 atoms): 232 to 745 s each on 16 vCPUs (Intel Xeon).", "r²SCAN+rVV10 relaxation of one of the parted halves, in our DFT code, 2 runs (15 to 23 atoms): 65 to 69 s each on 16 vCPUs (Intel Xeon).", "rev-vdW-DF2 relaxation of a bulk crystal, in our DFT code (6 atoms): 20 s on 16 vCPUs (AMD EPYC).", "rev-vdW-DF2 single point, in our DFT code, 3 runs (15 to 38 atoms): 88 to 273 s each on 16 vCPUs (Intel Xeon).", "vdW-DF-cx relaxation of a bulk crystal, in our DFT code (6 atoms): 26 s on 16 vCPUs (AMD EPYC).", "vdW-DF-cx single point, in our DFT code, 3 runs (15 to 38 atoms): 118 to 143 s each on 16 vCPUs (AMD EPYC, Intel Xeon).", "r²SCAN transmission in our DFT code (71 atoms): 641 s on 16 vCPUs (Intel Xeon).", "PBEsol transmission in our DFT code (71 atoms): 351 s on 16 vCPUs (AMD EPYC).", "LAK transmission in our DFT code (71 atoms): 447 s on 16 vCPUs (AMD EPYC)."]}